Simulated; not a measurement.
{"formula": "Pb2MnOsO8", "space_group": "Cmmm", "property": "magnetic ground state among collinear orders", "method": {"name": "r²SCAN", "program": "dft", "known_error": "On oxides and halides that come out as metals without a U in our tests, it told rightly whether a magnet has a net moment or is an antiferromagnet in 25 of 44, and gave moments to 32 of 38 that have no magnetic order. Its competing phases and elements may have used any of our builds. Put on one zero, their energies agreed within 0.13 meV per atom in nine of ten, but about one magnetic run in fifty ended in another state."}, "notes": ["The moments are spins alone, and a site's is that within a sphere whose radius is about 0.4 of its atom's shortest bond.", "A label such as O3 counts that element's sites, in the structure's order.", "The values with spin–orbit coupling rest on a further run, with no atom moved and the spins started along c. All the others leave it out.", "Plain r²SCAN's moments in the antiferromagnetic metals that we tested were about right where the measured ones are large, but 1 to 2 μB too high where those are about 2 μB or less. Plain r²SCAN also gives moments, small or large, to many metals that have no magnetic order.", "Without a U, r²SCAN can turn an insulating oxide or halide with moments into a metal."], "caution": "Some of these results are doubtful; see the notes after them.", "structure": {"cell": {"a": 6.625, "b": 6.732, "c": 6.69}, "sites": [["Pb", "4k", 0, 0, 0.2441], ["Mn", "2b", 0.5, 0, 0], ["Os", "2c", 0.5, 0, 0.5], ["O", "4g", 0.2148, 0, 0], ["O", "4h", 0.2199, 0, 0.5], ["O", "8n", 0, 0.3217, 0.266]], "relaxed_in": "r²SCAN", "starting_structure": "a calculated one from the Alexandria database"}, "values": {"magnetic_order": "antiferromagnetic", "kind_of_order_is_decided_in_this_method": true, "net_moment_μB_per_formula_unit": 0.0, "site_moments_μB": {"Mn": [3.33, -3.33], "Os": [0.25, -0.25], "O3": [0.03, -0.03]}, "with_spin_orbit": {"sizes_of_spin_moments_μB": {"Mn": 3.34, "Os": 0.2}}, "without_it_on_the_same_k_points": {"sizes_of_spin_moments_μB": {"Mn": 3.34, "Os": 0.23}}, "list_of_orders": [{"order": "the ground state's order (spins opposed in none of the Mn–Mn pairs at 4.72 Å, all at 6.70 Å and none at 6.73 Å)", "energy_meV_per_magnetic_atom": -13.3}, {"order": "parallel spins", "energy_meV_per_magnetic_atom": 0}, {"order": "spins opposed in half of the Mn–Mn pairs at 4.72 Å, all at 6.70 Å and all at 6.73 Å", "energy_meV_per_magnetic_atom": 0.9}, {"order": "spins opposed in all of the Mn–Mn pairs at 4.72 Å, none at 6.70 Å and none at 6.73 Å", "energy_meV_per_magnetic_atom": 16.2}]}, "ground_state": {"method": "r²SCAN", "program": "dft", "energy_above_hull_meV_per_atom": 183}, "notes_on_the_results": {"notes": ["By their coarse meshes of k-points, the list's energies can be several meV off.", "Spins are parallel out to 6.62 Å, and opposed in all of the Mn–Mn pairs at 6.69 Å and in none at 6.73 Å. The spins form alternating (001) layers, 6.7 Å apart.", "This is the lowest state found from 11 collinear starts. The list's distances and energies, per Mn, are from rougher runs with fewer k-points, on the structure relaxed from parallel spins. With the two compared states relaxed and with the full k-points, this state lies 8.3 meV per Mn below parallel spins. The list leaves out further states, from +4.0 up.", "In its magnetic order, a distortion shifts atoms by up to 0.02 Å, which is averaged out in the structure that is given.", "Spin–orbit coupling takes the ground state's density of states at the Fermi level from 0.13 to 0.16 per eV per atom."]}}